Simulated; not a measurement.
{"material": "amorphous CaHfO₃ on 4H-SiC", "family": "amorphous insulators on GaN and silicon carbide", "design": {"channel": "4H-SiC", "host": "Ca", "guest": "Hf", "share": 0.5, "nitrogen": 0}, "what": "one periodic stack of amorphous CaHfO₃ and 4H-SiC(0001), with two interfaces", "formula": "Ca19Hf19C120H24O69Si120", "method": "Quenched from the melt with the learned potential PET-MAD, and partly relaxed in r²SCAN with the channel's inner planes held. The barriers use this stack's line-up, HSE06 edges for the channel, and dielectric-dependent PBE0 edges for the vibrating glass. The channel is two mirrored halves, whose backs are capped with hydrogen and face each other across a gap.", "check_against_measurements": {"summary": "Barriers for holes were compared with 18 photoemission values from three groups, mostly of simple oxides on GaN. A change of insulator within one group's values was 0.63 eV off, against 1.03 eV for predicting no change, but among the metal oxides alone it was hardly better than predicting no change. Barriers for electrons failed the same check (1.6 eV off, no better than no change), and oxynitrides, the interface's own dipole and the other properties are unchecked.", "properties": {"barrier for holes": {"bar": "missed, with an error in a change of 0.63 eV, where 0.5 was allowed and predicting no change gives 1.03", "least_change_taken_as_resolved": "0.65 eV"}}, "failed": {"barrier for electrons": "an error in a change of 1.63 eV, against a bar of 0.50 and 1.60 for predicting no change"}}, "known_limit": "Against 12 measured cases on GaN and SiC, ten of this method's conduction edges were within about 0.8 eV, as often high as low. MgO's was about 3 eV too low, and that of an oxide of Al and Ti 1.5 eV too high. So a change in the barrier for electrons between insulators was no better than predicting none.", "caveats": ["By our own rule, a cell is partly crystallised if its cations' strongest Bragg peak is over half a perfect crystal's. Glassy ones have 0.15 to 0.4 of it, and some lie between.", "The hybrid's gaps of these glasses can miss those of real films by about 2 eV either way. Silica's is 9.9 eV against a measured 8.9 (Afanas'ev and Stesmans, 2000), and MgO's barriers on GaN are 2.3 eV for holes and 0.1 for electrons, against a measured 1.2 and 2.8 (Supardan and colleagues, 2019)."], "against_photoemission": "This very pair wasn't compared. In the check's Al₂Hf₂O₇ on 4H-SiC, the insulator's conduction edge over the channel's valence edge is 0.24 eV below one group's measured value, and the barrier for holes is 1.01 eV above one group's measured value. In the check's HfO₂ on 4H-SiC, the insulator's conduction edge over the channel's valence edge is 0.23 eV above one group's measured value, and the barrier for holes is 0.57 eV above one group's measured value. This design may miss by another amount.", "quench_ps": 13.8, "partly_crystallised": false, "strongest_bragg_peak_of_the_cations": 0.396, "barriers_ev": {"electrons": 0.83, "holes": 1.978}, "r2scan_gap_at_one_k_point_ev": 0.633, "largest_force_left_ev_angstrom": 0.062, "structure_from_learned_potential": {"lattice_angstrom": [[9.228, 5.328, 0.0], [-9.228, 5.328, 0.0], [0.0, 0.0, 46.861]], "sites_fractional": [["Si", 0.9974, 0.4988, 0.5846], ["Si", 0.1657, 0.8392, 0.5849], ["Si", 0.0025, 0.0079, 0.5862], ["Si", 0.1702, 0.3379, 0.5855], ["Si", 0.3282, 0.6672, 0.5844], ["Si", 0.3355, 0.1776, 0.5874], ["Si", 0.5066, 0.5048, 0.5845], ["Si", 0.6644, 0.833, 0.5852], ["Si", 0.4991, 0.9996, 0.5872], ["Si", 0.667, 0.3315, 0.586], ["Si", 0.8374, 0.6719, 0.5853], ["Si", 0.8355, 0.1663, 0.5853], ["C", 0.1638, 0.6696, 0.5715], ["C", 0.3351, 0.0064, 0.5737], ["C", 0.1689, 0.1715, 0.572], ["C", 0.336, 0.5037, 0.572], ["C", 0.4974, 0.8338, 0.5721], ["C", 0.5022, 0.3356, 0.5718], ["C", 0.67, 0.6707, 0.5713], ["C", 0.8328, 0.9995, 0.5719], ["C", 0.6665, 0.1644, 0.5725], ["C", 0.8323, 0.5008, 0.5719], ["C", 0.002, 0.8401, 0.5719], ["C", 0.0018, 0.3344, 0.5718], ["Si", 0.1659, 0.6673, 0.5311], ["Si", 0.3339, 0.0017, 0.532], ["Si", 0.1671, 0.1674, 0.5315], ["Si", 0.3337, 0.5004, 0.5313], ["Si", 0.4996, 0.8337, 0.5314], ["Si", 0.5002, 0.3333, 0.5315], ["Si", 0.6673, 0.6674, 0.5311], ["Si", 0.8332, 0.9997, 0.5314], ["Si", 0.6663, 0.1659, 0.5317], ["Si", 0.8328, 0.4999, 0.5314], ["Si", 0.0003, 0.8348, 0.5314], ["Si", 0.0002, 0.3332, 0.5313], ["C", 0.1667, 0.5, 0.5177], ["C", 0.3333, 0.8333, 0.5177], ["C", 0.1667, 1.0, 0.5177], ["C", 0.3333, 0.3333, 0.5177], ["C", 0.5, 0.6667, 0.5177], ["C", 0.5, 0.1667, 0.5177], ["C", 0.6667, 0.5, 0.5177], ["C", 0.8333, 0.8333, 0.5177], ["C", 0.6667, 1.0, 0.5177], ["C", 0.8333, 0.3333, 0.5177], ["C", 0.0, 0.6667, 0.5177], ["C", 0.0, 0.1667, 0.5177], ["Si", 0.1667, 0.5, 0.4773], ["Si", 0.3333, 0.8333, 0.4773], ["Si", 0.1667, 1.0, 0.4773], ["Si", 0.3333, 0.3333, 0.4773], ["Si", 0.5, 0.6667, 0.4773], ["Si", 0.5, 0.1667, 0.4773], ["Si", 0.6667, 0.5, 0.4773], ["Si", 0.8333, 0.8333, 0.4773], ["Si", 0.6667, 1.0, 0.4773], ["Si", 0.8333, 0.3333, 0.4773], ["Si", 0.0, 0.6667, 0.4773], ["Si", 0.0, 0.1667, 0.4773], ["C", 0.1667, 0.6667, 0.4639], ["C", 0.3333, 0.0, 0.4639], ["C", 0.1667, 0.1667, 0.4639], ["C", 0.3333, 0.5, 0.4639], ["C", 0.5, 0.8333, 0.4639], ["C", 0.5, 0.3333, 0.4639], ["C", 0.6667, 0.6667, 0.4639], ["C", 0.8333, 0.0, 0.4639], ["C", 0.6667, 0.1667, 0.4639], ["C", 0.8333, 0.5, 0.4639], ["C", 0.0, 0.8333, 0.4639], ["C", 0.0, 0.3333, 0.4639], ["Si", 0.1667, 0.6667, 0.4236], ["Si", 0.3333, 0.0, 0.4236], ["Si", 0.1667, 0.1667, 0.4236], ["Si", 0.3333, 0.5, 0.4236], ["Si", 0.5, 0.8333, 0.4236], ["Si", 0.5, 0.3333, 0.4236], ["Si", 0.6667, 0.6667, 0.4236], ["Si", 0.8333, 0.0, 0.4236], ["Si", 0.6667, 0.1667, 0.4236], ["Si", 0.8333, 0.5, 0.4236], ["Si", 0.0, 0.8333, 0.4236], ["Si", 0.0, 0.3333, 0.4236], ["C", 1.0, 0.5, 0.4103], ["C", 0.1667, 0.8333, 0.4103], ["C", 0.0, 0.0, 0.4103], ["C", 0.1667, 0.3333, 0.4103], ["C", 0.3333, 0.6667, 0.4103], ["C", 0.3333, 0.1667, 0.4103], ["C", 0.5, 0.5, 0.4103], ["C", 0.6667, 0.8333, 0.4103], ["C", 0.5, 1.0, 0.4103], ["C", 0.6667, 0.3333, 0.4103], ["C", 0.8333, 0.6667, 0.4103], ["C", 0.8333, 0.1667, 0.4103], ["Si", 1.0, 0.5, 0.3699], ["Si", 0.1667, 0.8333, 0.3699], ["Si", 0.0, 0.0, 0.3699], ["Si", 0.1667, 0.3333, 0.3699], ["Si", 0.3333, 0.6667, 0.3699], ["Si", 0.3333, 0.1667, 0.3699], ["Si", 0.5, 0.5, 0.3699], ["Si", 0.6667, 0.8333, 0.3699], ["Si", 0.5, 1.0, 0.3699], ["Si", 0.6667, 0.3333, 0.3699], ["Si", 0.8333, 0.6667, 0.3699], ["Si", 0.8333, 0.1667, 0.3699], ["C", 0.1667, 0.6667, 0.3564], ["C", 0.3333, 0.0, 0.3564], ["C", 0.1667, 0.1667, 0.3564], ["C", 0.3333, 0.5, 0.3564], ["C", 0.5, 0.8333, 0.3564], ["C", 0.5, 0.3333, 0.3564], ["C", 0.6667, 0.6667, 0.3564], ["C", 0.8333, 0.0, 0.3564], ["C", 0.6667, 0.1667, 0.3564], ["C", 0.8333, 0.5, 0.3564], ["C", 0.0, 0.8333, 0.3564], ["C", 0.0, 0.3333, 0.3564], ["H", 0.1667, 0.6667, 0.3336], ["H", 0.3333, 0.0, 0.3336], ["H", 0.1667, 0.1667, 0.3336], ["H", 0.3333, 0.5, 0.3336], ["H", 0.5, 0.8333, 0.3336], ["H", 0.5, 0.3333, 0.3336], ["H", 0.6667, 0.6667, 0.3336], ["H", 0.8333, 0.0, 0.3336], ["H", 0.6667, 0.1667, 0.3336], ["H", 0.8333, 0.5, 0.3336], ["H", 0.0, 0.8333, 0.3336], ["H", 0.0, 0.3333, 0.3336], ["Si", 0.0004, 0.4991, 0.0009], ["Si", 0.165, 0.8377, 0.9981], ["Si", 0.9928, 0.9996, 0.9989], ["Si", 0.1696, 0.3359, 0.0005], ["Si", 0.327, 0.6633, 0.9995], ["Si", 0.3352, 0.1682, 0.0088], ["Si", 0.4996, 0.5047, 0.9978], ["Si", 0.6652, 0.837, 0.9982], ["Si", 0.5011, 0.0044, 0.9999], ["Si", 0.6706, 0.3357, 0.9994], ["Si", 0.8333, 0.6648, 0.9993], ["Si", 0.8314, 0.1686, 0.0009], ["C", 0.1645, 0.6699, 0.013], ["C", 0.3336, 0.0001, 0.0141], ["C", 0.1649, 0.1652, 0.0131], ["C", 0.3341, 0.5014, 0.0137], ["C", 0.4968, 0.8338, 0.0121], ["C", 0.5027, 0.3372, 0.0125], ["C", 0.6674, 0.6696, 0.0122], ["C", 0.8306, 0.001, 0.0135], ["C", 0.6655, 0.1692, 0.014], ["C", 0.8336, 0.4998, 0.0137], ["C", 0.9978, 0.8351, 0.0124], ["C", 0.0014, 0.3333, 0.0139], ["Si", 0.166, 0.6673, 0.0534], ["Si", 0.3333, 0.9988, 0.0547], ["Si", 0.1653, 0.1661, 0.0545], ["Si", 0.3339, 0.5011, 0.0536], ["Si", 0.4998, 0.8331, 0.053], ["Si", 0.5017, 0.3352, 0.0542], ["Si", 0.6668, 0.6679, 0.0528], ["Si", 0.8324, 0.9992, 0.0536], ["Si", 0.6667, 0.1672, 0.0539], ["Si", 0.8336, 0.5, 0.0537], ["Si", 0.9989, 0.8331, 0.053], ["Si", 0.0004, 0.3337, 0.0539], ["C", 0.1667, 0.5, 0.067], ["C", 0.3333, 0.8333, 0.067], ["C", 0.1667, 1.0, 0.067], ["C", 0.3333, 0.3333, 0.067], ["C", 0.5, 0.6667, 0.067], ["C", 0.5, 0.1667, 0.067], ["C", 0.6667, 0.5, 0.067], ["C", 0.8333, 0.8333, 0.067], ["C", 0.6667, 1.0, 0.067], ["C", 0.8333, 0.3333, 0.067], ["C", 0.0, 0.6667, 0.067], ["C", 0.0, 0.1667, 0.067], ["Si", 0.1667, 0.5, 0.1075], ["Si", 0.3333, 0.8333, 0.1075], ["Si", 0.1667, 1.0, 0.1075], ["Si", 0.3333, 0.3333, 0.1075], ["Si", 0.5, 0.6667, 0.1075], ["Si", 0.5, 0.1667, 0.1075], ["Si", 0.6667, 0.5, 0.1075], ["Si", 0.8333, 0.8333, 0.1075], ["Si", 0.6667, 1.0, 0.1075], ["Si", 0.8333, 0.3333, 0.1075], ["Si", 0.0, 0.6667, 0.1075], ["Si", 0.0, 0.1667, 0.1075], ["C", 0.1667, 0.6667, 0.1209], ["C", 0.3333, 0.0, 0.1209], ["C", 0.1667, 0.1667, 0.1209], ["C", 0.3333, 0.5, 0.1209], ["C", 0.5, 0.8333, 0.1209], ["C", 0.5, 0.3333, 0.1209], ["C", 0.6667, 0.6667, 0.1209], ["C", 0.8333, 0.0, 0.1209], ["C", 0.6667, 0.1667, 0.1209], ["C", 0.8333, 0.5, 0.1209], ["C", 0.0, 0.8333, 0.1209], ["C", 0.0, 0.3333, 0.1209], ["Si", 0.1667, 0.6667, 0.1612], ["Si", 0.3333, 0.0, 0.1612], ["Si", 0.1667, 0.1667, 0.1612], ["Si", 0.3333, 0.5, 0.1612], ["Si", 0.5, 0.8333, 0.1612], ["Si", 0.5, 0.3333, 0.1612], ["Si", 0.6667, 0.6667, 0.1612], ["Si", 0.8333, 0.0, 0.1612], ["Si", 0.6667, 0.1667, 0.1612], ["Si", 0.8333, 0.5, 0.1612], ["Si", 0.0, 0.8333, 0.1612], ["Si", 0.0, 0.3333, 0.1612], ["C", 1.0, 0.5, 0.1745], ["C", 0.1667, 0.8333, 0.1745], ["C", 0.0, 0.0, 0.1745], ["C", 0.1667, 0.3333, 0.1745], ["C", 0.3333, 0.6667, 0.1745], ["C", 0.3333, 0.1667, 0.1745], ["C", 0.5, 0.5, 0.1745], ["C", 0.6667, 0.8333, 0.1745], ["C", 0.5, 1.0, 0.1745], ["C", 0.6667, 0.3333, 0.1745], ["C", 0.8333, 0.6667, 0.1745], ["C", 0.8333, 0.1667, 0.1745], ["Si", 1.0, 0.5, 0.2149], ["Si", 0.1667, 0.8333, 0.2149], ["Si", 0.0, 0.0, 0.2149], ["Si", 0.1667, 0.3333, 0.2149], ["Si", 0.3333, 0.6667, 0.2149], ["Si", 0.3333, 0.1667, 0.2149], ["Si", 0.5, 0.5, 0.2149], ["Si", 0.6667, 0.8333, 0.2149], ["Si", 0.5, 1.0, 0.2149], ["Si", 0.6667, 0.3333, 0.2149], ["Si", 0.8333, 0.6667, 0.2149], ["Si", 0.8333, 0.1667, 0.2149], ["C", 0.1667, 0.6667, 0.2284], ["C", 0.3333, 0.0, 0.2284], ["C", 0.1667, 0.1667, 0.2284], ["C", 0.3333, 0.5, 0.2284], ["C", 0.5, 0.8333, 0.2284], ["C", 0.5, 0.3333, 0.2284], ["C", 0.6667, 0.6667, 0.2284], ["C", 0.8333, 0.0, 0.2284], ["C", 0.6667, 0.1667, 0.2284], ["C", 0.8333, 0.5, 0.2284], ["C", 0.0, 0.8333, 0.2284], ["C", 0.0, 0.3333, 0.2284], ["H", 0.1667, 0.6667, 0.2512], ["H", 0.3333, 0.0, 0.2512], ["H", 0.1667, 0.1667, 0.2512], ["H", 0.3333, 0.5, 0.2512], ["H", 0.5, 0.8333, 0.2512], ["H", 0.5, 0.3333, 0.2512], ["H", 0.6667, 0.6667, 0.2512], ["H", 0.8333, 0.0, 0.2512], ["H", 0.6667, 0.1667, 0.2512], ["H", 0.8333, 0.5, 0.2512], ["H", 0.0, 0.8333, 0.2512], ["H", 0.0, 0.3333, 0.2512], ["O", 0.5651, 0.6101, 0.762], ["O", 0.0577, 0.5664, 0.9147], ["O", 0.6949, 0.4764, 0.7241], ["Hf", 0.4854, 0.7937, 0.6483], ["O", 0.8234, 0.8927, 0.9094], ["O", 0.8464, 0.6832, 0.6197], ["O", 0.4932, 0.9869, 0.6229], ["O", 0.1794, 0.8694, 0.9646], ["O", 0.311, 0.7999, 0.6688], ["O", 0.121, 0.9053, 0.799], ["Hf", 0.0265, 0.237, 0.7747], ["Ca", 0.3231, 0.0273, 0.6514], ["O", 0.5901, 0.8383, 0.7328], ["O", 0.5, 0.3527, 0.6736], ["Hf", 0.1916, 0.5211, 0.8196], ["O", 0.7624, 0.3402, 0.911], ["Ca", 0.3772, 0.065, 0.7948], ["Ca", 0.5708, 0.6201, 0.7093], ["O", 0.3366, 0.1982, 0.6225], ["O", 0.9574, 0.7978, 0.7366], ["O", 0.9, 0.2598, 0.6745], ["O", 0.7862, 0.0839, 0.8472], ["Ca", 0.0524, 0.4271, 0.7042], ["O", 0.4215, 0.1278, 0.9141], ["Hf", 0.0094, 0.1928, 0.6498], ["Hf", 0.2082, 0.6527, 0.8799], ["O", 0.5453, 0.051, 0.8185], ["O", 0.6727, 0.0425, 0.9178], ["O", 0.7692, 0.6782, 0.6827], ["Hf", 0.008, 0.7384, 0.8226], ["O", 0.0002, 0.4877, 0.9658], ["O", 0.9219, 0.8468, 0.8463], ["Ca", 0.8901, 0.2795, 0.8761], ["O", 0.1281, 0.9938, 0.9015], ["O", 0.0918, 0.3079, 0.8171], ["Hf", 0.3663, 0.3977, 0.6498], ["O", 0.3309, 0.0817, 0.7027], ["O", 0.98, 0.5406, 0.7365], ["Ca", 0.118, 0.7471, 0.7614], ["O", 0.3615, 0.8523, 0.7602], ["Ca", 0.2166, 0.0741, 0.9441], ["O", 0.299, 0.0954, 0.8443], ["Hf", 0.1336, 0.669, 0.6434], ["O", 0.309, 0.5391, 0.7823], ["Hf", 0.6075, 0.1742, 0.933], ["Hf", 0.8716, 0.5179, 0.9342], ["Ca", 0.4444, 0.932, 0.7118], ["O", 0.4414, 0.6026, 0.6675], ["O", 0.1616, 0.8393, 0.6212], ["Hf", 0.5133, 0.2729, 0.7131], ["O", 0.1112, 0.6386, 0.8055], ["O", 0.3422, 0.6568, 0.8474], ["Ca", 0.5389, 0.8838, 0.851], ["O", 0.5041, 0.5046, 0.9639], ["O", 0.8479, 0.1655, 0.6201], ["Hf", 0.9418, 0.8288, 0.8873], ["O", 0.3762, 0.3705, 0.7249], ["O", 0.3098, 0.6666, 0.6199], ["O", 0.6492, 0.825, 0.6204], ["O", 0.6247, 0.1711, 0.711], ["Ca", 0.8382, 0.8474, 0.6491], ["Ca", 0.4507, 0.8247, 0.934], ["Ca", 0.7909, 0.0711, 0.7081], ["O", 0.0633, 0.4867, 0.8569], ["Hf", 0.1533, 0.4649, 0.9375], ["O", 0.1144, 0.7837, 0.8683], ["O", 0.0023, 0.5003, 0.6196], ["O", 0.0057, 0.258, 0.9179], ["O", 0.1755, 0.3338, 0.9661], ["Ca", 0.8064, 0.7935, 0.7729], ["O", 0.6158, 0.9427, 0.6748], ["Ca", 0.0938, 0.0847, 0.823], ["O", 0.8471, 0.6299, 0.7967], ["Ca", 0.6735, 0.6743, 0.9367], ["O", 0.0125, 0.2343, 0.7326], ["O", 0.3085, 0.5889, 0.9099], ["Ca", 0.6897, 0.1689, 0.6505], ["O", 0.5167, 0.507, 0.6193], ["Hf", 0.2946, 0.0019, 0.8793], ["O", 0.306, 0.644, 0.965], ["O", 0.0055, 0.0261, 0.6211], ["Ca", 0.7763, 0.4199, 0.7669], ["Ca", 0.7124, 0.5041, 0.6476], ["O", 0.6804, 0.3401, 0.9642], ["O", 0.6148, 0.8527, 0.7996], ["Hf", 0.8608, 0.0639, 0.9349], ["Hf", 0.4778, 0.7522, 0.7684], ["O", 0.6677, 0.3204, 0.6205], ["O", 0.1813, 0.3428, 0.621], ["O", 0.0033, 0.6039, 0.6772], ["O", 0.9053, 0.0385, 0.7885], ["O", 0.8359, 0.6471, 0.9646], ["O", 0.9909, 0.0191, 0.9642], ["O", 0.8301, 0.6378, 0.9071], ["O", 0.6674, 0.8498, 0.9632], ["O", 0.2148, 0.2248, 0.778], ["Hf", 0.7349, 0.0755, 0.8074], ["Hf", 0.8884, 0.634, 0.7101], ["O", 0.1896, 0.3117, 0.6753], ["O", 0.3811, 0.87, 0.8869], ["O", 0.5077, 0.2812, 0.765], ["O", 0.819, 0.1672, 0.9666], ["Hf", 0.4057, 0.3975, 0.7652], ["Ca", 0.1496, 0.1429, 0.711], ["O", 0.4987, 0.0201, 0.9653], ["O", 0.8454, 0.2592, 0.7842], ["O", 0.9574, 0.0373, 0.6792]]}, "structure_after_r2scan": {"lattice_angstrom": [[9.228, 5.328, 0.0], [-9.228, 5.328, 0.0], [0.0, 0.0, 46.861]], "sites_fractional": [["Si", 0.9973, 0.4974, 0.5842], ["Si", 0.1648, 0.836, 0.5847], ["Si", 0.0008, 0.004, 0.5855], ["Si", 0.1695, 0.3351, 0.5849], ["Si", 0.3284, 0.6647, 0.5839], ["Si", 0.3343, 0.1742, 0.5867], ["Si", 0.5058, 0.5018, 0.584], ["Si", 0.6639, 0.8305, 0.5845], ["Si", 0.4995, 0.9974, 0.5868], ["Si", 0.6665, 0.3287, 0.5856], ["Si", 0.8359, 0.6689, 0.5848], ["Si", 0.8356, 0.1647, 0.5848], ["C", 0.164, 0.6678, 0.5712], ["C", 0.3344, 0.0036, 0.5736], ["C", 0.1676, 0.1685, 0.5716], ["C", 0.3355, 0.5013, 0.5717], ["C", 0.4971, 0.8317, 0.5718], ["C", 0.5016, 0.3331, 0.5715], ["C", 0.669, 0.6681, 0.5709], ["C", 0.8319, 0.9975, 0.5715], ["C", 0.6665, 0.1626, 0.5721], ["C", 0.8318, 0.4987, 0.5716], ["C", 0.0013, 0.8371, 0.5716], ["C", 0.0016, 0.3331, 0.5715], ["Si", 0.1659, 0.667, 0.531], ["Si", 0.3338, 0.0012, 0.532], ["Si", 0.1669, 0.1669, 0.5314], ["Si", 0.3337, 0.5, 0.5312], ["Si", 0.4995, 0.8333, 0.5313], ["Si", 0.5002, 0.3329, 0.5314], ["Si", 0.6673, 0.6669, 0.531], ["Si", 0.833, 0.9992, 0.5313], ["Si", 0.6663, 0.1654, 0.5316], ["Si", 0.8326, 0.4995, 0.5314], ["Si", 0.0002, 0.8342, 0.5313], ["Si", 0.0002, 0.333, 0.5312], ["C", 0.1667, 0.5, 0.5177], ["C", 0.3333, 0.8333, 0.5177], ["C", 0.1667, 1.0, 0.5177], ["C", 0.3333, 0.3333, 0.5177], ["C", 0.5, 0.6667, 0.5177], ["C", 0.5, 0.1667, 0.5177], ["C", 0.6667, 0.5, 0.5177], ["C", 0.8333, 0.8333, 0.5177], ["C", 0.6667, 1.0, 0.5177], ["C", 0.8333, 0.3333, 0.5177], ["C", 0.0, 0.6667, 0.5177], ["C", 0.0, 0.1667, 0.5177], ["Si", 0.1667, 0.5, 0.4773], ["Si", 0.3333, 0.8333, 0.4773], ["Si", 0.1667, 1.0, 0.4773], ["Si", 0.3333, 0.3333, 0.4773], ["Si", 0.5, 0.6667, 0.4773], ["Si", 0.5, 0.1667, 0.4773], ["Si", 0.6667, 0.5, 0.4773], ["Si", 0.8333, 0.8333, 0.4773], ["Si", 0.6667, 1.0, 0.4773], ["Si", 0.8333, 0.3333, 0.4773], ["Si", 0.0, 0.6667, 0.4773], ["Si", 0.0, 0.1667, 0.4773], ["C", 0.1667, 0.6667, 0.4639], ["C", 0.3333, 0.0, 0.4639], ["C", 0.1667, 0.1667, 0.4639], ["C", 0.3333, 0.5, 0.4639], ["C", 0.5, 0.8333, 0.4639], ["C", 0.5, 0.3333, 0.4639], ["C", 0.6667, 0.6667, 0.4639], ["C", 0.8333, 0.0, 0.4639], ["C", 0.6667, 0.1667, 0.4639], ["C", 0.8333, 0.5, 0.4639], ["C", 0.0, 0.8333, 0.4639], ["C", 0.0, 0.3333, 0.4639], ["Si", 0.1667, 0.6667, 0.4236], ["Si", 0.3333, 0.0, 0.4236], ["Si", 0.1667, 0.1667, 0.4236], ["Si", 0.3333, 0.5, 0.4236], ["Si", 0.5, 0.8333, 0.4236], ["Si", 0.5, 0.3333, 0.4236], ["Si", 0.6667, 0.6667, 0.4236], ["Si", 0.8333, 0.0, 0.4236], ["Si", 0.6667, 0.1667, 0.4236], ["Si", 0.8333, 0.5, 0.4236], ["Si", 0.0, 0.8333, 0.4236], ["Si", 0.0, 0.3333, 0.4236], ["C", 1.0, 0.5, 0.4103], ["C", 0.1667, 0.8333, 0.4103], ["C", 0.0, 0.0, 0.4103], ["C", 0.1667, 0.3333, 0.4103], ["C", 0.3333, 0.6667, 0.4103], ["C", 0.3333, 0.1667, 0.4103], ["C", 0.5, 0.5, 0.4103], ["C", 0.6667, 0.8333, 0.4103], ["C", 0.5, 1.0, 0.4103], ["C", 0.6667, 0.3333, 0.4103], ["C", 0.8333, 0.6667, 0.4103], ["C", 0.8333, 0.1667, 0.4103], ["Si", 1.0, 0.5, 0.3699], ["Si", 0.1667, 0.8333, 0.3699], ["Si", 0.0, 0.0, 0.3699], ["Si", 0.1667, 0.3333, 0.3699], ["Si", 0.3333, 0.6667, 0.3699], ["Si", 0.3333, 0.1667, 0.3699], ["Si", 0.5, 0.5, 0.3699], ["Si", 0.6667, 0.8333, 0.3699], ["Si", 0.5, 1.0, 0.3699], ["Si", 0.6667, 0.3333, 0.3699], ["Si", 0.8333, 0.6667, 0.3699], ["Si", 0.8333, 0.1667, 0.3699], ["C", 0.1667, 0.6667, 0.3564], ["C", 0.3333, 0.0, 0.3564], ["C", 0.1667, 0.1667, 0.3564], ["C", 0.3333, 0.5, 0.3564], ["C", 0.5, 0.8333, 0.3564], ["C", 0.5, 0.3333, 0.3564], ["C", 0.6667, 0.6667, 0.3564], ["C", 0.8333, 0.0, 0.3564], ["C", 0.6667, 0.1667, 0.3564], ["C", 0.8333, 0.5, 0.3564], ["C", 0.0, 0.8333, 0.3564], ["C", 0.0, 0.3333, 0.3564], ["H", 0.1667, 0.6667, 0.3336], ["H", 0.3333, 0.0, 0.3336], ["H", 0.1667, 0.1667, 0.3336], ["H", 0.3333, 0.5, 0.3336], ["H", 0.5, 0.8333, 0.3336], ["H", 0.5, 0.3333, 0.3336], ["H", 0.6667, 0.6667, 0.3336], ["H", 0.8333, 0.0, 0.3336], ["H", 0.6667, 0.1667, 0.3336], ["H", 0.8333, 0.5, 0.3336], ["H", 0.0, 0.8333, 0.3336], ["H", 0.0, 0.3333, 0.3336], ["Si", 0.0005, 0.4967, 0.0007], ["Si", 0.1648, 0.8344, 0.9978], ["Si", 0.9938, 0.9972, 0.9989], ["Si", 0.1695, 0.3333, 0.0004], ["Si", 0.3266, 0.6605, 0.9993], ["Si", 0.3354, 0.167, 0.0089], ["Si", 0.4992, 0.5024, 0.9975], ["Si", 0.6661, 0.8347, 0.9979], ["Si", 0.5007, 0.0018, 0.9997], ["Si", 0.6703, 0.3334, 0.9991], ["Si", 0.8339, 0.6624, 0.9988], ["Si", 0.8306, 0.1663, 0.0003], ["C", 0.1646, 0.6675, 0.0129], ["C", 0.3332, 0.9985, 0.0138], ["C", 0.1649, 0.1632, 0.0132], ["C", 0.334, 0.4993, 0.0136], ["C", 0.4971, 0.8314, 0.0117], ["C", 0.5029, 0.3358, 0.0124], ["C", 0.6678, 0.6676, 0.0118], ["C", 0.8311, 0.9995, 0.0131], ["C", 0.6653, 0.167, 0.0137], ["C", 0.8337, 0.4978, 0.0134], ["C", 0.9981, 0.8327, 0.0122], ["C", 0.0007, 0.3307, 0.0136], ["Si", 0.1658, 0.6668, 0.0532], ["Si", 0.3331, 0.9987, 0.0546], ["Si", 0.1653, 0.1657, 0.0546], ["Si", 0.3338, 0.5008, 0.0534], ["Si", 0.4998, 0.8327, 0.0528], ["Si", 0.5016, 0.3348, 0.0542], ["Si", 0.6669, 0.6676, 0.0526], ["Si", 0.8324, 0.9989, 0.0533], ["Si", 0.6669, 0.1669, 0.0537], ["Si", 0.8336, 0.4995, 0.0535], ["Si", 0.9988, 0.8325, 0.0529], ["Si", 0.0002, 0.3332, 0.0537], ["C", 0.1667, 0.5, 0.067], ["C", 0.3333, 0.8333, 0.067], ["C", 0.1667, 1.0, 0.067], ["C", 0.3333, 0.3333, 0.067], ["C", 0.5, 0.6667, 0.067], ["C", 0.5, 0.1667, 0.067], ["C", 0.6667, 0.5, 0.067], ["C", 0.8333, 0.8333, 0.067], ["C", 0.6667, 1.0, 0.067], ["C", 0.8333, 0.3333, 0.067], ["C", 0.0, 0.6667, 0.067], ["C", 0.0, 0.1667, 0.067], ["Si", 0.1667, 0.5, 0.1075], ["Si", 0.3333, 0.8333, 0.1075], ["Si", 0.1667, 1.0, 0.1075], ["Si", 0.3333, 0.3333, 0.1075], ["Si", 0.5, 0.6667, 0.1075], ["Si", 0.5, 0.1667, 0.1075], ["Si", 0.6667, 0.5, 0.1075], ["Si", 0.8333, 0.8333, 0.1075], ["Si", 0.6667, 1.0, 0.1075], ["Si", 0.8333, 0.3333, 0.1075], ["Si", 0.0, 0.6667, 0.1075], ["Si", 0.0, 0.1667, 0.1075], ["C", 0.1667, 0.6667, 0.1209], ["C", 0.3333, 0.0, 0.1209], ["C", 0.1667, 0.1667, 0.1209], ["C", 0.3333, 0.5, 0.1209], ["C", 0.5, 0.8333, 0.1209], ["C", 0.5, 0.3333, 0.1209], ["C", 0.6667, 0.6667, 0.1209], ["C", 0.8333, 0.0, 0.1209], ["C", 0.6667, 0.1667, 0.1209], ["C", 0.8333, 0.5, 0.1209], ["C", 0.0, 0.8333, 0.1209], ["C", 0.0, 0.3333, 0.1209], ["Si", 0.1667, 0.6667, 0.1612], ["Si", 0.3333, 0.0, 0.1612], ["Si", 0.1667, 0.1667, 0.1612], ["Si", 0.3333, 0.5, 0.1612], ["Si", 0.5, 0.8333, 0.1612], ["Si", 0.5, 0.3333, 0.1612], ["Si", 0.6667, 0.6667, 0.1612], ["Si", 0.8333, 0.0, 0.1612], ["Si", 0.6667, 0.1667, 0.1612], ["Si", 0.8333, 0.5, 0.1612], ["Si", 0.0, 0.8333, 0.1612], ["Si", 0.0, 0.3333, 0.1612], ["C", 1.0, 0.5, 0.1745], ["C", 0.1667, 0.8333, 0.1745], ["C", 0.0, 0.0, 0.1745], ["C", 0.1667, 0.3333, 0.1745], ["C", 0.3333, 0.6667, 0.1745], ["C", 0.3333, 0.1667, 0.1745], ["C", 0.5, 0.5, 0.1745], ["C", 0.6667, 0.8333, 0.1745], ["C", 0.5, 1.0, 0.1745], ["C", 0.6667, 0.3333, 0.1745], ["C", 0.8333, 0.6667, 0.1745], ["C", 0.8333, 0.1667, 0.1745], ["Si", 1.0, 0.5, 0.2149], ["Si", 0.1667, 0.8333, 0.2149], ["Si", 0.0, 0.0, 0.2149], ["Si", 0.1667, 0.3333, 0.2149], ["Si", 0.3333, 0.6667, 0.2149], ["Si", 0.3333, 0.1667, 0.2149], ["Si", 0.5, 0.5, 0.2149], ["Si", 0.6667, 0.8333, 0.2149], ["Si", 0.5, 1.0, 0.2149], ["Si", 0.6667, 0.3333, 0.2149], ["Si", 0.8333, 0.6667, 0.2149], ["Si", 0.8333, 0.1667, 0.2149], ["C", 0.1667, 0.6667, 0.2284], ["C", 0.3333, 0.0, 0.2284], ["C", 0.1667, 0.1667, 0.2284], ["C", 0.3333, 0.5, 0.2284], ["C", 0.5, 0.8333, 0.2284], ["C", 0.5, 0.3333, 0.2284], ["C", 0.6667, 0.6667, 0.2284], ["C", 0.8333, 0.0, 0.2284], ["C", 0.6667, 0.1667, 0.2284], ["C", 0.8333, 0.5, 0.2284], ["C", 0.0, 0.8333, 0.2284], ["C", 0.0, 0.3333, 0.2284], ["H", 0.1667, 0.6667, 0.2512], ["H", 0.3333, 0.0, 0.2512], ["H", 0.1667, 0.1667, 0.2512], ["H", 0.3333, 0.5, 0.2512], ["H", 0.5, 0.8333, 0.2512], ["H", 0.5, 0.3333, 0.2512], ["H", 0.6667, 0.6667, 0.2512], ["H", 0.8333, 0.0, 0.2512], ["H", 0.6667, 0.1667, 0.2512], ["H", 0.8333, 0.5, 0.2512], ["H", 0.0, 0.8333, 0.2512], ["H", 0.0, 0.3333, 0.2512], ["O", 0.5665, 0.5927, 0.7619], ["O", 0.0574, 0.5564, 0.9142], ["O", 0.6963, 0.4605, 0.7226], ["Hf", 0.487, 0.7852, 0.648], ["O", 0.8274, 0.8865, 0.9086], ["O", 0.843, 0.6775, 0.6192], ["O", 0.4947, 0.9833, 0.6223], ["O", 0.1795, 0.861, 0.9641], ["O", 0.3163, 0.7976, 0.6681], ["O", 0.1186, 0.8827, 0.7988], ["Hf", 0.029, 0.222, 0.7742], ["Ca", 0.3278, 0.0237, 0.6505], ["O", 0.5792, 0.8136, 0.7314], ["O", 0.4997, 0.3413, 0.673], ["Hf", 0.1932, 0.5042, 0.8198], ["O", 0.7647, 0.3329, 0.9106], ["Ca", 0.3776, 0.042, 0.7934], ["Ca", 0.5711, 0.6051, 0.7087], ["O", 0.3346, 0.193, 0.6219], ["O", 0.9551, 0.779, 0.7375], ["O", 0.9008, 0.2498, 0.674], ["O", 0.788, 0.0688, 0.8469], ["Ca", 0.0548, 0.4138, 0.7035], ["O", 0.4262, 0.1156, 0.9133], ["Hf", 0.0103, 0.1848, 0.6487], ["Hf", 0.2093, 0.638, 0.8798], ["O", 0.5459, 0.0267, 0.8169], ["O", 0.6735, 0.0345, 0.9169], ["O", 0.7739, 0.6696, 0.6826], ["Hf", 0.0081, 0.7187, 0.8232], ["O", 0.0008, 0.4832, 0.9655], ["O", 0.9213, 0.8318, 0.8456], ["Ca", 0.8899, 0.264, 0.8768], ["O", 0.1309, 0.9827, 0.9004], ["O", 0.0948, 0.291, 0.8167], ["Hf", 0.3673, 0.3881, 0.6491], ["O", 0.3297, 0.0697, 0.7017], ["O", 0.9792, 0.5228, 0.7359], ["Ca", 0.1159, 0.7261, 0.7617], ["O", 0.3612, 0.8361, 0.7602], ["Ca", 0.2154, 0.0613, 0.9432], ["O", 0.3031, 0.0761, 0.8434], ["Hf", 0.137, 0.6656, 0.643], ["O", 0.3071, 0.5217, 0.7815], ["Hf", 0.6118, 0.1675, 0.9332], ["Hf", 0.8716, 0.5104, 0.9343], ["Ca", 0.443, 0.9174, 0.7112], ["O", 0.4453, 0.5948, 0.6669], ["O", 0.1615, 0.8346, 0.6209], ["Hf", 0.5123, 0.2581, 0.7129], ["O", 0.1097, 0.618, 0.8053], ["O", 0.3445, 0.6441, 0.8469], ["Ca", 0.5431, 0.8698, 0.8513], ["O", 0.5036, 0.5013, 0.9636], ["O", 0.8495, 0.1634, 0.6195], ["Hf", 0.9427, 0.8185, 0.8867], ["O", 0.3762, 0.3593, 0.7247], ["O", 0.3108, 0.663, 0.6194], ["O", 0.6486, 0.8199, 0.6196], ["O", 0.6232, 0.1568, 0.7087], ["Ca", 0.8347, 0.8391, 0.6489], ["Ca", 0.4505, 0.8184, 0.9343], ["Ca", 0.7932, 0.0598, 0.707], ["O", 0.0652, 0.4699, 0.8569], ["Hf", 0.1542, 0.459, 0.9381], ["O", 0.1149, 0.7683, 0.8676], ["O", 0.0028, 0.5005, 0.6192], ["O", 0.0059, 0.2467, 0.918], ["O", 0.1753, 0.3271, 0.966], ["Ca", 0.8056, 0.7738, 0.7745], ["O", 0.6225, 0.9345, 0.6737], ["Ca", 0.0982, 0.0685, 0.822], ["O", 0.8475, 0.6082, 0.7973], ["Ca", 0.6749, 0.6674, 0.9366], ["O", 0.015, 0.2212, 0.7322], ["O", 0.3089, 0.5763, 0.9099], ["Ca", 0.6908, 0.1623, 0.6501], ["O", 0.5152, 0.5013, 0.6188], ["Hf", 0.2971, 0.9875, 0.8789], ["O", 0.3055, 0.6396, 0.9647], ["O", 0.002, 0.0187, 0.6204], ["Ca", 0.7772, 0.4034, 0.7662], ["Ca", 0.7135, 0.4974, 0.6472], ["O", 0.6799, 0.3365, 0.9637], ["O", 0.6237, 0.837, 0.7978], ["Hf", 0.8599, 0.0537, 0.9352], ["Hf", 0.4777, 0.7343, 0.7679], ["O", 0.6667, 0.3148, 0.62], ["O", 0.1804, 0.3381, 0.6204], ["O", 0.0087, 0.5972, 0.6772], ["O", 0.9091, 0.023, 0.7874], ["O", 0.837, 0.644, 0.9641], ["O", 0.9934, 0.014, 0.9639], ["O", 0.8308, 0.6286, 0.9065], ["O", 0.671, 0.8467, 0.9626], ["O", 0.2154, 0.2058, 0.7772], ["Hf", 0.7394, 0.0581, 0.8069], ["Hf", 0.8905, 0.6213, 0.7099], ["O", 0.1896, 0.3039, 0.6746], ["O", 0.3824, 0.8552, 0.8863], ["O", 0.507, 0.2626, 0.7628], ["O", 0.8157, 0.1623, 0.9658], ["Hf", 0.4061, 0.381, 0.7649], ["Ca", 0.1516, 0.1344, 0.7096], ["O", 0.4975, 0.0141, 0.965], ["O", 0.845, 0.2404, 0.7832], ["O", 0.9602, 0.0288, 0.6782]]}, "definitions": "The barrier for holes is the channel's valence edge less the insulator's, and that for electrons is the insulator's conduction edge less the channel's. By our own rule, the glass's valence edge passes over one filled level for every 20 anions, which in oxides usually puts it 0.2 to 0.7 eV under the highest, and with nitrogen can put it further. Its conduction edge passes over up to as many empty levels that are spread over fewer than ten atoms.", "run_times": ["r²SCAN and HSE06 on the channel's crystal (8 atoms): 8 s on 16 vCPUs (Intel Xeon).", "melt, quench and vibrations of the glass with PET-MAD, 6 runs (105 atoms): 2,150 to 2,675 s each on 4 vCPUs (AMD EPYC).", "r²SCAN relaxation of the glass in the DFT code, 6 runs (105 atoms): 153 to 1,442 s each on 16 vCPUs (AMD EPYC, Intel Xeon).", "levels of the glass in the DFT code, once with HSE06 and twice with dielectric-dependent PBE0, 6 runs (105 atoms): 426 to 1,017 s each on 16 vCPUs (AMD EPYC, Intel Xeon).", "melt and quench of the insulator on the channel with PET-MAD, 10 runs (275 atoms): 620 to 1,022 s each on 16 vCPUs (AMD EPYC, Intel Xeon).", "r²SCAN relaxation of the stack in the DFT code, 10 runs (371 atoms): 249 to 514 s each on 16 vCPUs (AMD EPYC, Intel Xeon)."]}